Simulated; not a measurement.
{"formula": "La12Co6In", "space_group": "Im-3", "property": "electric field gradients and quadrupole couplings", "method": {"name": "r²SCAN", "program": "dft", "known_error": "In our tests on 74 crystals, none a known magnet or with a U, 83 quadrupole couplings lay typically 10% from the measured ones, but small ones can be far off, and in four salts with nearly degenerate d orbitals Fe's Mössbauer splittings were mostly 1.6 to 3 times too large."}, "notes": ["The gradients are for atoms at rest. Vzz is the tensor's principal value of largest size. A coupling is the size of eQVzz/h, for the isotope's tabulated quadrupole moment Q (Stone, IAEA, INDC(NDS)-0833, 2021).", "Spin–orbit coupling is left out, which can move the gradients at and beside In. In our tests it moved some heavy elements' by next to nothing, and Bi's in Bi₂Se₃ by over half.", "The remaining notes are on the crystal's structure and ground state.", "r²SCAN puts the magnetic metals Cr, Fe and Co too low in energy beside many of their compounds, so one that has been made can seem unstable, most of all where that element is among its competing phases.", "r²SCAN can give a metal moments that are too large, or that the real one lacks, and can choose the wrong order."], "caution": "Some of these results are doubtful; see the notes after them.", "values": {"sites": {"La": {"Vzz_1e21_V_per_m2": 7.1, "asymmetry": 0.94, "isotope": "139La", "quadrupole_coupling_size_MHz": 35.3, "highest_NQR_line_MHz": 6.85}, "Co": {"Vzz_1e21_V_per_m2": -3.5, "asymmetry": 0.01, "Vzz_axis": "along ⟨100⟩", "isotope": "59Co", "quadrupole_coupling_size_MHz": 35.6, "highest_NQR_line_MHz": 7.63}, "In": {"Vzz_1e21_V_per_m2": -0.11, "asymmetry": 0.21, "isotope": "115In", "quadrupole_coupling_size_MHz": 2.07, "highest_NQR_line_MHz": 0.343}}}, "structure": {"cell": {"a": 10.198}, "sites": [["La", "24g", 0, 0.1913, 0.31], ["Co", "12e", 0.1106, 0, 0.5], ["In", "2a", 0, 0, 0]], "relaxed_in": "r²SCAN", "starting_structure": "a calculated one from the Materials Project"}, "ground_state": {"method": "r²SCAN", "program": "dft", "energy_above_hull_meV_per_atom": 54, "magnetic_order": "ferrimagnetic", "kind_of_order_is_decided_in_this_method": false}, "notes_on_the_results": {"notes": ["Among the atoms of Co, Vzz lies along 3 different directions.", "By Löwdin's projections, Co's d orbitals hold 7.93 electrons, and dxy + dx²−y² − (dxz + dyz)/2 − dz² is −0.01, with z along the axis of Vzz. These counts move charge from anions to cations, so they compare only between sites with like neighbours, and to about 0.03 electron. A positive imbalance makes Vzz more positive, but uneven p orbitals, which aren't counted, often outweigh it.", "At La and In, a coarser mesh of k-points may change the gradient by up to a quarter, or by 0.04 × 10²¹ V/m² where it is small.", "The gradients are those of the magnetic state, whose order, uneven filling of the orbitals or slight distortion can give a site a gradient or an asymmetry that the structure's symmetry forbids. Where it makes a site's atoms differ, the largest is given. Vzz runs from −3.50 to −2.45 at Co and from +6.76 to +7.10 at La. An NQR line leaves out the hyperfine field of that order, which would split it.", "Where the asymmetry is near 1, Vzz's sign and axis say little.", "The remaining notes are on the crystal's structure and ground state.", "The magnetic order is undecided, since the lowest states are too close to rank with confidence.", "A non-collinear magnetic order, of which none was calculated, is likely to be lower."]}, "run_times": {"this_property": ["r²SCAN single point with electric field gradients, 2 runs (19 atoms, spin-polarised): 83 s (6×6×6 k-mesh) and 2.5 min (8×8×8 k-mesh) on 16 vCPUs (AMD EPYC).", "r²SCAN single point (19 atoms, 6×6×6 k-mesh, spin-polarised): 88 s on 16 vCPUs (AMD EPYC).", "Together these used 86 vCPU-minutes."]}}